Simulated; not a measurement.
{"film": "amorphous Si₂N₂O", "gas": "H₂", "method": "Plane-wave PAW DFT in VASP 6.6.1, at Γ, in fixed periodic cells with one neutral molecule or atom of the gas. The learned potential PET-MAD-S 1.6, with D3, proposed the sites and paths, and chose the optimiser's steps. Any structure here was then relaxed on r²SCAN+rVV10's own forces, with a cutoff of 400 eV and VASP's standard PAW datasets for most non-metals. Those settings also gave the vibrations, and leave multiple bonds such as N₂'s about 1% too long. Energies are single points at those structures, with more accurate datasets and a cutoff of 600 eV, in r²SCAN+rVV10, rev-vdW-DF2, PBE0-D3(BJ) and r²SCAN. The last lacks long-range dispersion, and any of them may prefer another site or path than the first's. Spin is assumed to be absent. Energies have no zero-point or thermal term, unless they say so.", "cells": "The film is modelled by 6 periodic cells, with no surface, which were chosen from 32 for a low energy, a wide gap and few dangling bonds. First the learned potential PET-MAD-S 1.6 quenched 1 from the melt at a median of about 60 K/ps, with springs to keep hot anions from pairing; learned NEP potentials quenched 5 from the melt at a median of about 4 K/ps and a chosen density, with springs against gas molecules, and the learned PET-MAD-S 1.6 annealed those. r²SCAN, in an earlier build of our DFT code, then aged each by keeping whichever of over 100 local disturbances lowered it, and r²SCAN+rVV10 relaxed it to zero stress. This case tried 5 of them, with their atoms relaxed again in VASP.", "check_against_measurements": "This case has no verdict of its own. r²SCAN+rVV10's medians, with zero-point energy, were compared with measurements by marks that were set beforehand. For He, Ne, H₂, O₂, Ar and N₂ in plain, melt-quenched amorphous SiO₂ they're 0.07 eV from silica glass's heats of solution on average, and five bind too strongly. That passes the mark of 0.1 eV, but is 64% of their mean size, so it shows little more than that they're small. SiO₂ of ordinary density that was built by bond switching does the same.", "known_errors": "These are in r²SCAN+rVV10, with percentages of the values' mean size. A case's cells scatter by 0.12 eV (33%) on average, as a standard deviation, so a median of five is itself rough. In cells of 22 films, nearly all of light elements, eight k-points, relaxing at the final settings, or single points in a second code (our DFT code) each moved the value by at most 0.006 eV (under 2%) on average, as did eight copies of the cell with one molecule, in the learned potential. A harder search from another seed found a site more than 0.05 eV lower in 1 of 30 cells, by 0.38 eV (57% of that one).", "film_alone": {"atoms_in_a_cell": {"N": 44, "O": 22, "Si": 44}, "density_g_per_cm3": 2.83, "median_gap_at_Γ_eV": {"r²SCAN+rVV10": 3.74, "rev-vdW-DF2": 3.25, "PBE0-D3(BJ)": 5.47, "r²SCAN": 3.81}}, "definitions": "A cell's energy of solution is that of moving one molecule or atom from the vacuum to the lowest site found in that cell, and is negative where it binds. The gas has to stay whole, with no new covalent bond, though it may bind to a metal's ion, and H₂O, NH₃, HF and H₂ to any cation. The potential relaxed it from dozens of starts in each cell, and r²SCAN+rVV10 from the lowest few of those. A real film also has rare sites that cells so small lack, which could hold the first of a gas more tightly. The gas's vibrations are harmonic, with the film held. One whose force constant is negative or under 0.05 eV/Å² is listed as soft, and is raised to that wherever it's used. The film's strain energy is that of its atoms as they stand, with the gas taken away, minus the relaxed film's. Two of the film's atoms count as bonded up to 0.33 Å beyond their covalent radii's sum, but not a metal to a metal, Si or Ge, nor two cations that only share an edge. A bond is listed as broken or made only if their distance also changes by more than 0.5 Å.", "cells_with_a_value": 5, "free_gas_in_r²SCAN+rVV10": {"bonds_Å": [0.742], "wavenumbers_per_cm": [4400]}, "median_energy_of_solution_eV": {"r²SCAN+rVV10": -0.07, "rev-vdW-DF2": -0.05, "PBE0-D3(BJ)": -0.12, "r²SCAN": 0.05}, "methods_with_dispersion_agree": {"on_the_sign": true, "spread_eV": 0.07, "as_a_percent_of_r²SCAN+rVV10's": 100}, "r²SCAN+rVV10's_median_with_the_gas's_zero-point_energy_eV": 0.03, "by_cell": {"cell 1": {"energy_above_the_free_gas_eV": {"r²SCAN+rVV10": -0.12, "rev-vdW-DF2": -0.11, "PBE0-D3(BJ)": -0.14, "r²SCAN": 0.01}, "r²SCAN+rVV10": {"zero-point_energy_above_the_free_gas's_eV": 0.09, "gas's_wavenumbers_per_cm": [170, 250, 330, 330, 380, 4350], "gas's_bonds_Å": [0.747], "nearest_contacts_Å": "H···O 2.57, H···O 2.70, H···O 2.77, H···O 2.78, H···N 2.89, H···O 2.90", "gas's_Bader_charge": 0.0, "from_its_centre_to_the_untouched_film's_nearest_atom_Å": 2.73, "film's_largest_move_Å": "O 0.03", "film's_strain_energy_eV": 0.01, "film's_bonds_changed": "none", "gas's_atoms_from_its_centre_Å": "H -0.01 -0.08 0.37; H 0.01 0.08 -0.37", "film's_atoms_within_4_Å_of_that_centre": "O -2.11 1.77 0.25; O -0.26 -1.63 -2.27; O -1.72 -2.00 1.17; O 2.31 0.89 1.54; Si 2.45 1.68 0.15; N 2.74 0.58 -1.16; O -0.10 2.02 2.37; N 1.33 2.89 -0.38; Si -1.41 2.50 1.52; N 2.80 -1.61 0.56; N 0.72 -2.22 2.45; Si 1.02 -2.60 -1.97; N 0.95 -3.28 -0.42; Si 1.68 -2.83 1.07; O -0.93 2.83 -1.85; Si 3.11 -0.50 1.80; Si 3.38 -1.05 -1.01; Si -0.17 3.66 -0.67; Si -0.99 -2.58 2.51; N 2.48 -1.82 -2.26; Si -1.73 -2.26 -2.63; N -2.99 -2.08 -1.33; O 1.23 1.08 -3.61; N -4.00 0.04 0.12"}}, "cell 2": {"energy_above_the_free_gas_eV": {"r²SCAN+rVV10": 0.0, "rev-vdW-DF2": 0.03, "PBE0-D3(BJ)": -0.04, "r²SCAN": 0.12}, "r²SCAN+rVV10": {"zero-point_energy_above_the_free_gas's_eV": 0.13, "gas's_wavenumbers_per_cm": [250, 400, 440, 510, 560, 4320], "gas's_bonds_Å": [0.748], "nearest_contacts_Å": "H···O 2.21, H···N 2.37, H···Si 2.70, H···O 2.72, H···O 2.75, H···Si 2.77", "gas's_Bader_charge": -0.01, "from_its_centre_to_the_untouched_film's_nearest_atom_Å": 2.44, "film's_largest_move_Å": "O 0.12", "film's_strain_energy_eV": 0.02, "film's_bonds_changed": "none", "gas's_atoms_from_its_centre_Å": "H -0.09 -0.01 -0.36; H 0.09 0.01 0.36", "film's_atoms_within_4_Å_of_that_centre": "O -0.29 -0.28 2.53; N -0.79 1.17 -2.29; Si -1.14 -2.50 -0.29; O 0.15 2.83 -0.38; N 0.56 -2.76 -0.62; N 2.66 -0.75 -0.87; Si -1.25 2.37 -1.18; O -1.96 -1.70 -1.46; O 2.10 -0.73 2.03; Si -1.80 -0.78 2.32; N -1.96 -2.03 1.15; N -2.36 1.99 0.05; O -0.80 2.10 2.20; Si 1.95 -2.17 -1.47; Si 3.16 -0.74 0.82; O -2.79 0.46 1.85; Si 0.96 -1.13 3.10; Si 0.65 1.90 -2.92; N 2.17 1.72 -2.25; Si 3.28 0.86 -1.23; Si -1.96 2.87 1.42; N 3.68 0.92 0.49"}}, "cell 3": {"energy_above_the_free_gas_eV": {"r²SCAN+rVV10": -0.07, "rev-vdW-DF2": -0.05, "PBE0-D3(BJ)": -0.12, "r²SCAN": 0.05}, "r²SCAN+rVV10": {"zero-point_energy_above_the_free_gas's_eV": 0.1, "gas's_wavenumbers_per_cm": [160, 310, 330, 380, 460, 4330], "gas's_bonds_Å": [0.747], "nearest_contacts_Å": "H···N 2.36, H···N 2.55, H···O 2.64, H···O 2.68, H···O 2.95, H···Si 2.99", "gas's_Bader_charge": -0.02, "from_its_centre_to_the_untouched_film's_nearest_atom_Å": 2.7, "film's_largest_move_Å": "O 0.05", "film's_strain_energy_eV": 0.01, "film's_bonds_changed": "none", "gas's_atoms_from_its_centre_Å": "H -0.14 0.35 0.00; H 0.14 -0.35 0.00", "film's_atoms_within_4_Å_of_that_centre": "N -0.74 2.62 0.12; N -1.16 -2.51 0.40; O 2.65 -1.08 0.31; O 1.65 -1.67 -1.78; O -0.79 -1.87 -2.35; Si -1.78 -2.34 -1.16; N 2.66 1.07 -1.45; Si 2.14 -0.25 -2.41; N -0.25 -1.14 3.07; Si -1.23 -2.24 2.12; N -1.68 1.51 2.59; Si -0.84 2.78 1.87; Si -2.36 2.57 -0.60; N 2.11 0.41 2.82; Si 2.57 -2.38 -0.62; Si 3.13 -0.46 1.72; Si 0.57 3.62 -0.50; N -3.09 1.36 -1.59; N 1.19 0.76 -3.48; Si -1.07 0.31 3.64; N -3.75 0.01 0.67; Si 1.44 -1.04 3.49; N 0.73 2.93 2.50; Si 2.02 2.12 -2.72"}}, "cell 4": {"energy_above_the_free_gas_eV": {"r²SCAN+rVV10": 0.03, "rev-vdW-DF2": 0.08, "PBE0-D3(BJ)": -0.02, "r²SCAN": 0.15}, "r²SCAN+rVV10": {"zero-point_energy_above_the_free_gas's_eV": 0.13, "gas's_wavenumbers_per_cm": [200, 340, 450, 520, 580, 4330], "gas's_bonds_Å": [0.747], "nearest_contacts_Å": "H···O 2.21, H···O 2.25, H···O 2.51, H···Si 2.56, H···O 2.72, H···N 2.84", "gas's_Bader_charge": 0.0, "from_its_centre_to_the_untouched_film's_nearest_atom_Å": 2.46, "film's_largest_move_Å": "O 0.05", "film's_strain_energy_eV": 0.02, "film's_bonds_changed": "none", "gas's_atoms_from_its_centre_Å": "H -0.26 0.23 0.14; H 0.26 -0.23 -0.14", "film's_atoms_within_4_Å_of_that_centre": "O 0.59 -1.57 -1.86; O -0.36 1.88 1.66; O -1.93 -1.44 0.98; Si 1.25 1.88 1.40; O 2.09 0.56 1.71; N 0.14 0.94 -2.72; N 1.58 2.54 -0.20; Si 1.47 1.93 -1.76; N -2.39 -0.69 -1.84; Si 1.36 -0.49 -2.76; Si -1.62 0.61 -2.74; Si -1.01 -2.69 1.51; O 0.14 -3.25 0.53; N 2.57 0.61 -2.21; N -0.09 -2.06 2.79; N -2.74 1.74 -2.02; Si -3.51 -1.09 1.13; Si 0.45 -3.35 -1.88"}}, "cell 5": {"energy_above_the_free_gas_eV": {"r²SCAN+rVV10": -0.19, "rev-vdW-DF2": -0.2, "PBE0-D3(BJ)": -0.2, "r²SCAN": -0.07}, "r²SCAN+rVV10": {"zero-point_energy_above_the_free_gas's_eV": 0.06, "gas's_wavenumbers_per_cm": ["soft", 160, 190, 200, 310, 4320], "gas's_bonds_Å": [0.748], "nearest_contacts_Å": "H···O 2.82, H···O 3.07, H···N 3.09, H···N 3.13, H···N 3.24, H···Si 3.24", "gas's_Bader_charge": 0.0, "from_its_centre_to_the_untouched_film's_nearest_atom_Å": 3.18, "film's_largest_move_Å": "N 0.00", "film's_strain_energy_eV": 0.0, "film's_bonds_changed": "none", "gas's_atoms_from_its_centre_Å": "H -0.34 -0.05 0.15; H 0.34 0.05 -0.15", "film's_atoms_within_4_Å_of_that_centre": "O -2.94 -0.87 0.85; O -0.51 -3.01 0.99; N -0.42 -1.04 3.12; O 1.49 0.87 2.85; N 1.21 -0.24 -3.10; Si 0.25 -2.40 2.31; O 1.82 -2.15 1.84; N -1.20 -0.78 -3.07; N -3.11 0.40 -1.46; O -0.99 1.76 2.91; Si 0.03 0.62 3.49; Si -2.66 -1.09 -2.20; Si 0.27 -1.71 -3.24; N -1.03 2.00 -2.93; Si -0.24 0.63 -3.66; N 3.42 1.30 0.71; N 2.41 -2.80 -0.82; O -2.61 -2.46 -1.32; Si -3.81 0.36 0.14; O 0.79 3.47 -1.48"}}}, "run_times": ["r²SCAN+rVV10 relaxation and vibrations of the free gas, in VASP (2 atoms): 198 s on 16 vCPUs (AMD EPYC).", "single points in r²SCAN+rVV10, then rev-vdW-DF2, then r²SCAN, then PBE0-D3(BJ), in VASP, 16 runs (2 to 112 atoms): 162 to 1,944 s each on 16 vCPUs (AMD EPYC, Intel Xeon).", "r²SCAN+rVV10 relaxation of the film alone, in VASP, 6 runs (110 atoms): 142 to 251 s each on 16 vCPUs (AMD EPYC, Intel Xeon).", "the search for sites and paths with the learned potential PET-MAD-S 1.6, 5 runs (112 atoms): 2,675 to 6,043 s each on 16 vCPUs (AMD EPYC).", "r²SCAN+rVV10 relaxation of the gas at a site, in VASP, 18 runs (112 atoms): 103 to 494 s each on 16 vCPUs (AMD EPYC, Intel Xeon).", "r²SCAN+rVV10 search for the saddle at a top, in VASP, 17 runs (112 atoms): 199 to 484 s each on 16 vCPUs (AMD EPYC, Intel Xeon).", "r²SCAN+rVV10 relaxations from both sides of the highest top, in VASP, 5 runs (112 atoms): 724 to 2,631 s each on 16 vCPUs (AMD EPYC, Intel Xeon).", "single points in r²SCAN+rVV10, in VASP, 10 runs (110 atoms): 170 to 475 s each on 16 vCPUs (AMD EPYC).", "r²SCAN+rVV10 vibrations of the gas in the held film, in VASP, 10 runs (112 atoms): 406 to 907 s each on 16 vCPUs (AMD EPYC, Intel Xeon)."]}